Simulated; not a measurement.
{"formula": "C8H6O5Pb", "space_group": "P2_1/c", "property": "spin–orbit splittings at the band edges", "method": {"name": "r²SCAN with spin–orbit coupling", "program": "dft", "known_error": "In our tests on 11 semiconductors with no atom heavier than tellurium, r²SCAN's split-off energies were typically 5% under the measured ones (in Carrier and Wei, arXiv:cond-mat/0403409), while its gaps are usually too narrow, and its spin splittings have had only one test against measurement (Sakano et al., arXiv:1205.3005)."}, "notes": ["The bands, and so the gap, were made self-consistent with spin–orbit coupling, with no atom moved.", "The crystal has an inversion, which with time reversal keeps every level twofold, so no band's spins are split.", "Coordinates of k are in the reciprocal axes of the conventional cell.", "The remaining notes are on the crystal's structure and ground state.", "The gap in r²SCAN+rVV10 is typically 20 to 30% too narrow, by our tests."], "values": {"r²SCAN_gap_without_the_coupling_eV": 3.41, "r²SCAN_gap_with_the_coupling_eV": 3.38, "valence_top_at": "near k = (0.5, 0.42, 0)", "conduction_bottom_at": "Γ", "valence_spin_splitting_meV": 0, "valence_spin_splitting_coefficient_α_eV_Å": 0, "conduction_spin_splitting_meV": 0, "conduction_spin_splitting_coefficient_α_eV_Å": 0}, "structure": {"cell": {"a": 10.627, "b": 7.429, "c": 10.901, "beta": 109.09}, "sites": [["Pb", "4e", 0.0348, 0.0289, 0.2021], ["H", "4e", 0.0804, 0.0948, 0.589], ["H", "4e", 0.0741, 0.6362, 0.9808], ["H", "4e", 0.323, -0.0015, 0.2163], ["H", "4e", 0.3422, 0.72, 0.95], ["H", "4e", 0.4179, 0.2254, 0.4138], ["H", "4e", 0.4388, 0.5041, 0.1478], ["C", "4e", 0.2158, 0.1141, 0.9706], ["C", "4e", 0.2338, 0.6326, 0.2068], ["C", "4e", 0.3559, 0.1377, 0.057], ["C", "4e", 0.3766, 0.642, 0.29], ["C", "4e", 0.3959, 0.063, 0.181], ["C", "4e", 0.4164, 0.7211, 0.4133], ["C", "4e", 0.4501, 0.2193, 0.011], ["C", "4e", 0.4715, 0.5653, 0.2431], ["O", "4e", 0.0032, 0.1598, 0.5983], ["O", "4e", 0.1407, 0.0097, 0.0091], ["O", "4e", 0.1469, 0.7005, 0.2506], ["O", "4e", 0.1758, 0.1863, 0.8602], ["O", "4e", 0.2065, 0.5567, 0.0978]], "relaxed_in": "r²SCAN+rVV10", "starting_structure": "a measured one from the Crystallography Open Database"}, "ground_state": {"method": "r²SCAN+rVV10", "program": "dft", "energy_above_hull_meV_per_atom": 134, "magnetic_order": "none"}, "notes_on_the_results": {"notes": ["Without the coupling, neither edge is a threefold level that lies clear of the other bands, so no split-off energy is given."]}, "run_times": {"this_property": ["r²SCAN single point, 2 runs (80 atoms): 9 s (18 k-points) and 16 s (48 k-points) on 16 vCPUs (AMD EPYC).", "r²SCAN single point with band energies, 3 runs (80 atoms, 18 k-points): from 25 s (bands at 23 k-points) to 35 s (bands at 60 k-points) on 16 vCPUs (AMD EPYC), summing to 87 s.", "r²SCAN+SOC single point with band energies (80 atoms, 18 k-points, with a search for the band edges over many further k-points): 51 s on 16 vCPUs (AMD EPYC).", "Together these used 43 vCPU-minutes."]}}